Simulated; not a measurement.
{"formula": "C18H18Eu2N2O22", "space_group": "P-1", "property": "magnetic ground state among collinear orders", "method": {"name": "r²SCAN+rVV10", "program": "dft", "known_error": "On compounds whose moments are Eu's in our tests, it told rightly whether a magnet has a net moment or is an antiferromagnet in 40 of 65, gave a net moment to 25 of the 51 antiferromagnets, and gave moments to all 6 that have no magnetic order. Its competing phases and elements may have used any of our builds. Put on one zero, their energies agreed within 0.13 meV per atom in nine of ten, but about one magnetic run in fifty ended in another state."}, "notes": ["The formula unit of a net moment is EuC₉O₁₁NH₉.", "The moments are spins alone, and a site's is that within a sphere whose radius is about 0.4 of its atom's shortest bond.", "r²SCAN puts Eu's filled 4f levels too high, which narrows the gap of a compound of divalent Eu or closes it, and its volume can be 5% too small. It also binds trivalent Eu too weakly, by about 0.6 eV for each Eu atom beyond its usual error, in our test against measurement.", "Beside the open 4f shell of trivalent Ce, Eu or Yb, the gap in r²SCAN+rVV10 usually opens at the 4f levels, and was 4 to 8 times too narrow in our tests on five oxides."], "caution": "Some of these results are doubtful; see the notes after them.", "values": {"magnetic_order": "ferromagnetic", "kind_of_order_is_decided_in_this_method": false, "net_moment_μB_per_formula_unit": 6.0, "magnetisation_T": 0.23, "site_moments_μB": {"Eu": 5.97}, "list_of_orders": [{"order": "parallel spins", "energy_meV_per_magnetic_atom": 0}, {"order": "spins opposed in none of the Eu–Eu pairs at 5.56 Å, none at 6.13 Å and all at 7.58 Å", "energy_meV_per_magnetic_atom": 0.0}, {"order": "spins opposed in none of the Eu–Eu pairs at 5.56 Å, all at 6.13 Å and none at 7.58 Å", "energy_meV_per_magnetic_atom": 0.1}, {"order": "spins opposed in all of the Eu–Eu pairs at 5.56 Å, all at 6.13 Å and none at 7.58 Å", "energy_meV_per_magnetic_atom": 0.1}]}, "structure": {"cell": {"a": 7.596, "b": 8.03, "c": 10.493, "alpha": 104.2, "beta": 101.05, "gamma": 92.85}, "sites": [["N", "2i", 0.163, 0.1138, 0.1783], ["H", "2i", 0.1258, 0.1281, 0.2723], ["H", "2i", 0.1379, 0.3701, 0.1865], ["H", "2i", 0.1847, 0.8558, 0.1684], ["H", "2i", 0.2646, 0.6775, 0.9701], ["H", "2i", 0.3291, 0.059, 0.8526], ["H", "2i", 0.302, 0.6048, 0.3464], ["H", "2i", 0.3129, 0.6061, 0.2001], ["H", "2i", 0.3812, 0.6928, 0.7793], ["H", "2i", 0.4623, 0.6936, 0.6524], ["Eu", "2i", 0.3028, 0.3168, 0.6282], ["C", "2i", 0.009, 0.0011, 0.4285], ["C", "2i", 0.0472, 0.5008, 0.4407], ["C", "2i", 0.1778, 0.2516, 0.1302], ["C", "2i", 0.2014, 0.9563, 0.1179], ["C", "2i", 0.2416, 0.2349, 0.0127], ["C", "2i", 0.258, 0.931, 0.9963], ["C", "2i", 0.2724, 0.3908, 0.9624], ["C", "2i", 0.2814, 0.0746, 0.9456], ["C", "2i", 0.477, 0.9526, 0.5521], ["O", "2i", 0.0446, 0.4694, 0.6621], ["O", "2i", 0.0581, 0.1257, 0.6662], ["O", "2i", 0.094, 0.1365, 0.4205], ["O", "2i", 0.2103, 0.472, 0.4559], ["O", "2i", 0.2278, 0.5315, 0.0266], ["O", "2i", 0.2901, 0.7774, 0.9276], ["O", "2i", 0.3434, 0.3735, 0.8622], ["O", "2i", 0.3588, 0.6686, 0.2943], ["O", "2i", 0.385, 0.0258, 0.6316], ["O", "2i", 0.4376, 0.6224, 0.7121], ["O", "2i", 0.4637, 0.1919, 0.4519]], "relaxed_in": "r²SCAN+rVV10", "starting_structure": "a measured one from the Crystallography Open Database"}, "ground_state": {"method": "r²SCAN+rVV10", "program": "dft", "energy_above_hull_meV_per_atom": 115}, "notes_on_the_results": {"notes": ["By their coarse meshes of k-points, the list's energies can be several meV off.", "The lowest orders that were compared lie within 1 meV per magnetic atom of each other, so in this method the crystal would order only below about 10 K, if at all, unless other pairs of spins couple more strongly.", "Its Eu has a moment of about 6 μB, which marks it as trivalent, or nearly so. The real trivalent ion has no moment in its ground state, since its orbital moment, which is left out here, cancels its spin. r²SCAN+rVV10 also puts its one empty majority-spin 4f level at or just above the Fermi level, which closes any real gap or makes it far too narrow.", "The magnetic order is undecided, since the lowest states are too close to rank with confidence. One of them has opposed spins and no net moment, and the values are for another.", "This is the lowest state found from 16 collinear starts. The list's distances and energies, per Eu, are from rougher runs with fewer k-points, on the structure relaxed from parallel spins. With the full k-points, and relaxed only where that promised a gain, the best other state lies within 0.1 meV per Eu of it. In the rougher runs, an opposed order at +0.4 meV per Eu has a gap in r²SCAN+rVV10 that is 0.14 eV wider than parallel spins'. The list leaves out further states, from +0.1 up."]}}